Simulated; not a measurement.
{"material": "amorphous SiO₂/largely crystalline HfO₂ with an oxide layer of 50% Ga and 50% In", "family": "dipole layers between amorphous silica and largely crystalline hafnia", "design": {"dopant": "Ga", "codopant": "In", "share": 50}, "added_cations_1e14_per_cm2": {"Ga": 3.63, "In": 3.63}, "method": "Learned potentials made this structure. NEP89 quenched the two films, and PET-MAD relaxed them, and then, with every mass set to 25 u, melted the middle of the stack at 5000 K, held it at 3200 K for 4.5 ps, cooled it to 1400 K in 9 ps and then to 100 K, and relaxed it. r²SCAN at 500 eV (PAW, Γ point, dipole correction) then relaxed it for up to 12 steps, towards 0.12 eV/Å. Atoms tagged 0 stayed where the potentials put them, and those tagged 2 moved as one body. The undoped stacks' and crystalline oxides' values were calculated beforehand in the DFT code, with the same PAW files. A threshold shift is the vacuum step of a blank, which is the same stack with a layer of HfO₂, less this stack's.", "check_against_measurements": "This method missed its check: for six elements, differences between mean shifts were 0.32 V off, where 0.25 was allowed and predicting no change gives 0.44. That supports a large change's direction, and not its size. The other quantities are unchecked. No measured shift was compared for Ga. No measured shift was compared for In.", "limits": "There is no silicon channel, gate metal or fixed charge, and the layer was put at the interface by hand. The potentials have no explicit long-range electrostatics. PET-MAD's energies favour large dipoles more than r²SCAN's do, so it probably exaggerates differences between layers. The slab's free faces can set its gap. The melt's height is fixed by an assumed volume for each oxide, which the added thickness mostly repeats.", "note": "This is one small glass. Its step scatters from glass to glass by 0.6 to 1.2 V, depending on the layer, so only the mean of many is a prediction. A state's shares are as the DFT code divides it among the atoms, and another division would give other shares.", "zero_of_the_shifts": "The blank only adds HfO₂ to HfO₂, which should shift nothing, yet its vacuum step lies 0.26 ± 0.05 V from that of the stack with no layer, for an unknown cause. So the zero of these shifts is unsure by about that much, and those from the blank were mostly more negative than the measured ones. This layer's mean shift is negative from the blank and positive from the stack with no layer, so the calculation doesn't show which way it moves a threshold.", "threshold_shift_of_all_cells_V": {"mean": -0.091, "standard_error": 0.069, "cells": 128, "mean_from_the_stack_with_no_layer": 0.173}, "r2SCAN": {"vacuum_step_hafnia_less_silica_eV": -0.997, "slab_gap_eV": 2.975, "highest_filled_state_shares": {"O": 0.94, "Si": 0.0, "Hf": 0.05, "In": 0.01, "Ga": 0.01}, "lowest_empty_state_shares": {"O": 0.52, "Si": 0.02, "Hf": 0.06, "In": 0.37, "Ga": 0.04}, "threshold_shift_V": 0.201, "largest_force_left_eV_per_angstrom": 0.096, "dopants": {"Ga": {"effective_coordination_number": 3.87, "oxygen_bond_angstrom": 1.841, "share_of_its_oxygens_on_Si": 0.36, "share_of_its_oxygens_on_Hf": 0.64}, "In": {"effective_coordination_number": 4.65, "oxygen_bond_angstrom": 2.126, "share_of_its_oxygens_on_Si": 0.37, "share_of_its_oxygens_on_Hf": 0.74}}, "Si_O_Si_bridges": 41, "oxygens_on_one_Si": 14, "O_O_bonds": 0}, "structure_from_the_learned_potentials": {"cell_angstrom": [10.5, 10.5, 29.0], "elements": "O Si O O Si O O O Si O O O Si Si O O Si O O Si Si Si O O O O O O O Si Si O O Si O Si Si O Si O O O O O O O Si O O Si O Si O Si O Si O O O Si O O O Si O O Si Si O O O O O O Hf O O Hf O Hf O Hf O O Hf O O O O O O Hf O O Hf Hf O O Hf O Hf O O O O O O Hf Hf Hf O Hf O Hf Hf O Hf O O O O Hf O O O Hf Hf O O Hf O O O Hf O O Hf O O O Hf O O O O O O O In In In O O O Ga O Ga O Ga Ga O O O In", "tags": "11101001111001111000000001101101110011010000100011111010011010010000101122212222121121212211212111112211211111222112112211221221122212111222122111111111111111111111", "positions_angstrom": [[1.948, 5.629, 12.647], [0.488, 8.639, 11.21], [5.962, 6.14, 9.37], [5.727, 4.44, 7.583], [5.9, 8.351, 11.372], [9.86, 3.636, 6.183], [4.069, 10.345, 7.922], [7.33, 7.999, 10.682], [10.485, 2.235, 13.589], [6.823, 3.783, 9.896], [5.873, 7.847, 12.945], [3.89, 1.062, 5.579], [5.192, 7.603, 6.367], [5.854, 1.028, 11.257], [0.846, 4.809, 10.421], [3.122, 5.951, 9.523], [1.492, 6.078, 9.6], [2.062, 2.992, 5.932], [9.553, 6.292, 6.341], [6.739, 4.906, 8.74], [4.602, 10.347, 6.376], [10.162, 10.208, 6.809], [0.714, 2.523, 8.119], [4.682, 3.587, 5.495], [3.867, 2.398, 7.838], [7.72, 3.952, 16.405], [10.139, 0.815, 12.978], [0.279, 1.008, 6.012], [8.939, 2.297, 9.482], [8.447, 8.606, 9.657], [3.622, 2.554, 6.218], [0.925, 7.265, 10.528], [4.856, 1.656, 12.409], [6.622, 8.491, 14.263], [6.201, 0.14, 6.544], [4.479, 6.776, 9.211], [3.026, 5.458, 13.835], [0.67, 1.465, 10.505], [4.22, 1.172, 8.864], [3.167, 1.125, 10.074], [7.399, 4.626, 5.607], [4.439, 8.884, 5.669], [8.222, 4.952, 8.054], [5.248, 6.187, 5.572], [5.599, 1.296, 9.67], [1.017, 6.368, 8.048], [5.783, 4.693, 5.99], [9.318, 7.638, 8.677], [9.557, 9.19, 10.677], [0.629, 4.882, 12.057], [2.326, 0.699, 12.614], [1.97, 0.658, 11.037], [0.38, 8.508, 12.862], [8.778, 4.847, 6.507], [5.725, 9.956, 11.575], [7.301, 9.563, 7.047], [8.658, 9.953, 6.268], [9.25, 2.85, 14.48], [4.313, 4.744, 13.193], [10.303, 7.266, 7.432], [7.309, 1.651, 11.465], [10.142, 0.188, 8.363], [4.367, 7.405, 7.737], [7.967, 2.889, 10.63], [7.586, 9.566, 8.649], [0.325, 8.695, 6.779], [10.347, 1.604, 9.13], [0.586, 2.57, 6.504], [8.639, 3.802, 11.746], [6.732, 8.081, 6.644], [1.685, 9.594, 10.753], [4.649, 7.859, 10.459], [8.862, 9.529, 21.491], [5.362, 6.806, 21.69], [1.863, 8.281, 23.076], [10.405, 9.792, 15.738], [3.604, 1.885, 23.499], [0.109, 0.444, 21.97], [5.355, 4.277, 21.493], [0.109, 5.693, 21.976], [0.659, 3.385, 12.686], [5.364, 8.28, 23.08], [5.279, 3.303, 18.897], [2.748, 3.363, 18.024], [7.11, 0.442, 21.977], [8.261, 3.767, 18.894], [7.108, 1.882, 23.505], [7.203, 1.005, 19.887], [0.112, 9.576, 23.443], [1.86, 6.806, 21.688], [8.195, 8.622, 13.979], [8.962, 7.794, 19.235], [1.859, 1.557, 21.684], [9.899, 5.766, 12.686], [8.856, 3.029, 23.081], [9.592, 7.182, 14.051], [5.979, 9.968, 14.692], [1.014, 1.778, 14.808], [0.936, 10.148, 14.1], [2.386, 6.27, 17.67], [1.856, 3.028, 23.077], [7.115, 9.576, 23.453], [1.495, 1.157, 17.486], [8.506, 9.3, 17.905], [3.612, 7.136, 23.499], [3.841, 2.218, 15.037], [3.576, 1.011, 19.823], [5.419, 1.36, 19.08], [2.093, 2.824, 16.152], [6.959, 5.94, 16.63], [0.109, 1.881, 23.501], [3.61, 5.693, 21.975], [8.861, 6.807, 21.689], [10.403, 10.25, 17.618], [1.784, 1.924, 19.331], [8.859, 1.559, 21.687], [1.943, 7.271, 19.396], [3.376, 8.507, 19.587], [3.614, 9.578, 23.451], [0.113, 7.134, 23.504], [0.111, 0.655, 19.745], [5.303, 8.04, 19.553], [5.367, 9.527, 21.495], [5.36, 1.555, 21.691], [7.992, 5.968, 14.716], [8.863, 8.28, 23.077], [7.109, 5.692, 21.978], [8.558, 6.409, 17.824], [6.407, 3.032, 14.311], [3.609, 0.443, 21.974], [7.1, 4.324, 23.454], [1.866, 9.528, 21.49], [5.263, 4.641, 16.477], [5.356, 3.03, 23.079], [5.566, 6.531, 18.165], [5.568, 9.699, 18.484], [4.217, 4.836, 18.303], [8.851, 4.279, 21.496], [7.114, 7.132, 23.505], [1.857, 4.277, 21.494], [8.926, 2.114, 19.525], [0.102, 4.324, 23.45], [3.605, 4.328, 23.451], [7.209, 7.664, 20.045], [6.473, 7.793, 15.778], [0.037, 6.274, 19.808], [0.255, 3.814, 16.744], [2.682, 9.754, 14.886], [9.993, 4.808, 18.443], [7.965, 4.246, 13.596], [4.091, 0.283, 13.964], [3.521, 5.848, 19.899], [6.03, 1.385, 17.056], [0.261, 3.182, 19.579], [6.114, 2.993, 16.17], [2.316, 4.585, 15.105], [1.966, 6.47, 15.927], [3.234, 6.835, 14.657], [4.726, 3.077, 13.613], [9.217, 2.889, 16.345], [0.284, 6.916, 15.533], [0.453, 8.563, 18.667], [9.126, 1.453, 17.517], [6.729, 9.834, 16.796]]}, "structure_after_r2SCAN": {"cell_angstrom": [10.5, 10.5, 29.0], "elements": "O Si O O Si O O O Si O O O Si Si O O Si O O Si Si Si O O O O O O O Si Si O O Si O Si Si O Si O O O O O O O Si O O Si O Si O Si O Si O O O Si O O O Si O O Si Si O O O O O O Hf O O Hf O Hf O Hf O O Hf O O O O O O Hf O O Hf Hf O O Hf O Hf O O O O O O Hf Hf Hf O Hf O Hf Hf O Hf O O O O Hf O O O Hf Hf O O Hf O O O Hf O O Hf O O O Hf O O O O O O O In In In O O O Ga O Ga O Ga Ga O O O In", "tags": "11101001111001111000000001101101110011010000100011111010011010010000101122212222121121212211212111112211211111222112112211221221122212111222122111111111111111111111", "positions_angstrom": [[2.102, 5.658, 12.423], [0.562, 8.694, 11.112], [5.966, 6.145, 9.356], [5.727, 4.44, 7.583], [5.943, 8.366, 11.342], [9.86, 3.636, 6.183], [4.069, 10.345, 7.922], [7.36, 7.969, 10.65], [10.621, 2.276, 13.491], [6.831, 3.8, 9.914], [6.006, 7.931, 12.925], [3.89, 1.062, 5.579], [5.192, 7.603, 6.367], [5.948, 1.043, 11.166], [0.844, 4.819, 10.332], [3.141, 5.931, 9.504], [1.52, 6.088, 9.567], [2.062, 2.992, 5.932], [9.553, 6.292, 6.341], [6.739, 4.906, 8.74], [4.602, 10.347, 6.376], [10.162, 10.208, 6.809], [0.714, 2.523, 8.119], [4.682, 3.587, 5.495], [3.867, 2.398, 7.838], [7.944, 4.188, 16.143], [10.274, 0.845, 12.915], [0.279, 1.008, 6.012], [8.931, 2.309, 9.383], [8.465, 8.614, 9.647], [3.622, 2.554, 6.218], [0.978, 7.3, 10.471], [4.959, 1.711, 12.291], [6.846, 8.674, 14.128], [6.201, 0.14, 6.544], [4.479, 6.776, 9.211], [3.241, 5.597, 13.561], [0.672, 1.502, 10.499], [4.22, 1.172, 8.864], [3.186, 1.227, 10.064], [7.399, 4.626, 5.607], [4.439, 8.884, 5.669], [8.222, 4.952, 8.054], [5.248, 6.187, 5.572], [5.641, 1.297, 9.592], [1.017, 6.368, 8.048], [5.783, 4.693, 5.99], [9.318, 7.638, 8.677], [9.586, 9.197, 10.661], [0.746, 4.897, 11.966], [2.44, 0.697, 12.532], [1.996, 0.704, 10.986], [0.565, 8.575, 12.758], [8.778, 4.847, 6.507], [5.792, 9.977, 11.476], [7.301, 9.563, 7.047], [8.658, 9.953, 6.268], [9.391, 2.936, 14.334], [4.507, 4.858, 12.905], [10.303, 7.266, 7.432], [7.407, 1.646, 11.383], [10.142, 0.188, 8.363], [4.367, 7.405, 7.737], [8.028, 2.915, 10.573], [7.586, 9.566, 8.649], [0.325, 8.695, 6.779], [10.347, 1.604, 9.13], [0.586, 2.57, 6.504], [8.777, 3.83, 11.63], [6.732, 8.081, 6.644], [1.719, 9.663, 10.593], [4.667, 7.851, 10.47], [9.213, 9.839, 21.215], [5.713, 7.116, 21.414], [2.214, 8.59, 22.8], [10.58, 9.911, 15.62], [3.955, 2.194, 23.224], [0.46, 0.754, 21.694], [5.706, 4.586, 21.218], [0.46, 6.002, 21.701], [0.822, 3.41, 12.588], [5.715, 8.589, 22.805], [5.563, 3.556, 18.592], [3.016, 3.625, 17.761], [7.461, 0.752, 21.701], [8.618, 4.048, 18.566], [7.459, 2.192, 23.229], [7.542, 1.33, 19.629], [0.463, 9.885, 23.167], [2.211, 7.115, 21.412], [8.405, 8.781, 13.767], [9.292, 8.036, 19.047], [2.21, 1.866, 21.408], [10.05, 5.788, 12.647], [9.207, 3.338, 22.805], [9.773, 7.312, 13.928], [6.222, 10.166, 14.511], [1.188, 1.868, 14.688], [1.133, 10.217, 14.006], [2.712, 6.534, 17.385], [2.208, 3.338, 22.801], [7.466, 9.885, 23.177], [1.802, 1.392, 17.282], [8.822, 9.57, 17.792], [3.963, 7.446, 23.224], [4.028, 2.378, 14.85], [3.908, 1.29, 19.563], [5.753, 1.62, 18.826], [2.307, 3.018, 15.93], [7.236, 6.178, 16.469], [0.46, 2.191, 23.225], [3.961, 6.003, 21.699], [9.212, 7.116, 21.413], [10.717, 10.497, 17.455], [2.122, 2.222, 19.098], [9.21, 1.869, 21.412], [2.287, 7.54, 19.131], [3.717, 8.77, 19.326], [3.965, 9.888, 23.176], [0.464, 7.443, 23.228], [0.436, 0.966, 19.514], [5.635, 8.309, 19.31], [5.718, 9.836, 21.219], [5.711, 1.865, 21.415], [8.148, 6.18, 14.526], [9.214, 8.589, 22.802], [7.46, 6.001, 21.702], [8.879, 6.687, 17.59], [6.574, 3.216, 14.087], [3.96, 0.752, 21.698], [7.451, 4.634, 23.179], [2.217, 9.837, 21.214], [5.501, 4.915, 16.209], [5.707, 3.34, 22.804], [5.866, 6.765, 17.951], [5.928, 9.966, 18.265], [4.49, 5.097, 18.027], [9.202, 4.588, 21.221], [7.465, 7.442, 23.23], [2.208, 4.587, 21.218], [9.268, 2.424, 19.288], [0.453, 4.634, 23.175], [3.956, 4.637, 23.176], [7.526, 7.816, 19.801], [6.78, 8.055, 15.677], [0.392, 6.534, 19.554], [0.498, 4.036, 16.452], [2.87, 9.868, 14.852], [10.352, 5.11, 18.143], [8.167, 4.414, 13.464], [4.28, 0.39, 13.909], [3.845, 6.119, 19.632], [6.332, 1.632, 16.808], [0.599, 3.49, 19.306], [6.329, 3.249, 15.943], [2.595, 4.781, 14.888], [2.26, 6.686, 15.641], [3.439, 7.028, 14.28], [4.901, 3.202, 13.397], [9.425, 3.117, 16.185], [0.541, 7.092, 15.354], [0.788, 8.835, 18.479], [9.409, 1.67, 17.318], [7.117, 10.113, 16.595]]}, "run_times": ["melt and quench of 2 cells with the learned potential PET-MAD, 64 runs (164 atoms): 2,065 to 4,685 s each on 4 vCPUs (AMD EPYC, Intel Xeon).", "r²SCAN relaxation, 128 runs (164 atoms): 97 to 764 s each on 16 vCPUs (AMD EPYC, Intel Xeon).", "HSE06 single point, 4 runs (164 atoms): 404 to 773 s each on 16 vCPUs (AMD EPYC, Intel Xeon)."]}